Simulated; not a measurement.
{"formula": "Cd3(SeO3)2(SeO4)", "space_group": "P2_1", "property": "elastic stiffness", "method": {"name": "r²SCAN, from the stresses under strains of about 1% with the atoms relaxed, at 0 K", "program": "dft", "known_error": "In our tests of r²SCAN on semiconductors and insulators without moments, the bulk modulus was typically 6% from the measured one (167 crystals), and the shear modulus 4%, mostly too high (57)."}, "notes": ["The constants are the independent ones, in Voigt's notation, with x along a and y in the plane of a and b.", "The first three moduli are a polycrystal's, as Hill's means of Reuss's and Voigt's bounds, and they give the sound speeds and the Debye temperature. The hydrostatic bulk modulus is a single crystal's, in the limit of zero pressure. The minimum conductivity is Cahill's estimate of what vibrations alone would carry in the same solid fully disordered, at high temperature, and isn't the crystal's.", "An elastically stable crystal can still have unstable vibrations.", "The remaining notes are on the crystal's structure and ground state.", "The gap in r²SCAN is typically 20 to 30% too narrow, by our tests."], "caution": "Some of these results are doubtful; see the notes after them.", "structure": {"cell": {"a": 8.356, "b": 5.381, "c": 10.809, "beta": 108.68}, "sites": [["Cd", "2a", 0.006, 0, 0.3739], ["Cd", "2a", 0.0297, 0.0134, 0.8859], ["Cd", "2a", 0.3631, 0.978, 0.6989], ["Se", "2a", 0.2515, 0.4746, 0.4544], ["Se", "2a", 0.2716, 0.5366, 0.9288], ["Se", "2a", 0.3463, 0.9924, 0.2174], ["O", "2a", 0.0874, 0.3858, 0.3218], ["O", "2a", 0.117, 0.6407, 0.9884], ["O", "2a", 0.1595, 0.7063, 0.5209], ["O", "2a", 0.1596, 0.3269, 0.8123], ["O", "2a", 0.2128, 0.8503, 0.2771], ["O", "2a", 0.2201, 0.2369, 0.5498], ["O", "2a", 0.2503, 0.1548, 0.0868], ["O", "2a", 0.2588, 0.7914, 0.8327], ["O", "2a", 0.4627, 0.1841, 0.3321], ["O", "2a", 0.4713, 0.7843, 0.1829]], "relaxed_in": "r²SCAN", "starting_structure": "a measured one from the Crystallography Open Database"}, "values": {"bulk_modulus_GPa": 51.7, "shear_modulus_GPa": 15.1, "young_modulus_GPa": 41.3, "poisson_ratio": 0.37, "elastically_stable": true, "elastic_constants_GPa": {"C11": 62.2, "C12": 25.2, "C13": 39.5, "C22": 104, "C23": 53.2, "C33": 96.5, "C44": 12.3, "C55": 22.8, "C66": 5.6, "C15": -4.9, "C25": -9.2, "C35": -3.6, "C46": 0.5}, "density_g_per_cm3": 5.3, "hydrostatic_bulk_modulus_GPa": 48.1, "bulk_modulus_bounds_GPa": [48.1, 55.3], "shear_modulus_bounds_GPa": [12.5, 17.8], "universal_anisotropy_index": 2.3, "bulk_over_shear_modulus": 3.42, "young_moduli_along_x_y_z_GPa": [45.4, 71.9, 56.3], "linear_compressibilities_along_x_y_z_per_TPa": [12.8, 5.98, 2.03], "longitudinal_sound_speed_km_per_s": 3.68, "transverse_sound_speed_km_per_s": 1.69, "mean_sound_speed_km_per_s": 1.9, "debye_temperature_K": 233, "minimum_lattice_thermal_conductivity_W_per_m_K": 0.66}, "ground_state": {"method": "r²SCAN", "program": "dft", "energy_above_hull_meV_per_atom": 0, "magnetic_order": "none"}, "notes_on_the_results": {"notes": ["The crystal is so anisotropic that its polycrystal's shear modulus, and what follows from that, is only a rough guide."]}, "run_times": {"this_property": ["r²SCAN relaxation in a fixed cell for the elastic constants, 9 runs (32 atoms, 50 k-points): from 67 s (6 steps) to 4.5 min (7 steps) on 16 vCPUs, summing to 19 min."]}}